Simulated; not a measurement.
{"formula": "ScRhCuSn", "space_group": "F-43m", "property": "relaxed structure and formation energy", "method": {"name": "r²SCAN", "program": "dft", "known_error": "On alloys and other crystals with few anions or none in our tests, it missed measured formation enthalpies by 0.05 eV per atom and volumes by 1.5% on average. Its competing phases and elements may have used any of our builds. Put on one zero, their energies agreed within 0.13 meV per atom in nine of ten, but about one magnetic run in fifty ended in another state."}, "notes": ["A learned potential took the relaxation's first steps, and DFT finished it. No distortion of lower symmetry was looked for, except any that an order of spins or orbitals brings, so the crystal may be unstable against one.", "The values with spin–orbit coupling rest on a further run, with no atom moved. All the others leave it out.", "The hull is built from a list of measured and predicted phases of these elements, in the same method. Most of those were relaxed by a learned potential and then loosely by DFT, which in a few left the potential's cell as it was.", "In our tests the cohesive energies of 22 transition metals missed by 0.4 eV per atom on average, and a compound carries its elements' errors in proportion.", "The states at the Fermi level are averaged over about 0.1 eV.", "The formation energy is relative to hcp Sc (ferromagnetic in r²SCAN, unlike the real metal; the moments lower that metal by about 40 meV per Sc atom), fcc Rh, fcc Cu and grey Sn.", "Our list of phases has no other structure of this formula, so none was compared.", "r²SCAN puts grey tin, the reference for Sn, about 0.1 eV per atom too far below white tin, the metal (against the real difference in Mehl et al., arXiv:2010.07168). So a metal's formation energy can be about 0.1 eV too high for each Sn atom, as our fit to measured intermetallics also finds, with a wide scatter. That changes its energy above the hull only where elemental Sn is a competing phase."], "values": {"formation_energy_eV_per_atom": -0.61, "energy_above_hull_meV_per_atom": 103, "cohesive_energy_eV_per_atom": 4.77, "band_gap_eV": 0.0, "states_at_fermi_level_per_eV_per_atom": 0.48, "unenhanced_sommerfeld_coefficient_mJ_per_K2_per_mol_of_atoms": 1.12, "density_g_per_cm3": 8.36, "volume_Å3_per_atom": 16.38, "magnetic_order": "none", "formation_energy_with_spin_orbit_eV_per_atom": -0.607, "band_gap_with_spin_orbit_eV": 0.0, "states_at_fermi_level_with_spin_orbit_per_eV_per_atom": 0.48, "dimensions_of_bonding": 3, "is_polar": false, "nearest_neighbours_Å": {"Cu–Sn": 2.77, "Rh–Sn": 2.77, "Sc–Rh": 2.77}, "neighbours": {"Sc": "4 Rh at 2.77 Å, 4 Cu at 2.77 Å and 6 Sn at 3.20 Å", "Rh": "4 Sc at 2.77 Å, 4 Sn at 2.77 Å and 6 Cu at 3.20 Å", "Cu": "4 Sn at 2.77 Å, 4 Sc at 2.77 Å and 6 Rh at 3.20 Å", "Sn": "4 Rh at 2.77 Å, 4 Cu at 2.77 Å and 6 Sc at 3.20 Å"}, "lowest_mixture_of_other_formulas": [{"formula": "Sc2Rh3Sn2", "space_group": "R3m", "share_of_atoms": 0.583, "formation_energy_eV_per_atom": -0.962, "structure_is_by_analogy": true}, {"formula": "ScCuSn", "space_group": "F-43m", "share_of_atoms": 0.25, "formation_energy_eV_per_atom": -0.607, "structure_is_by_analogy": true}, {"formula": "Cu", "share_of_atoms": 0.167}], "energy_above_that_mixture_meV_per_atom": 103}, "structure": {"cell": {"a": 6.4}, "sites": [["Sc", "4a", 0, 0, 0], ["Rh", "4c", 0.25, 0.25, 0.25], ["Cu", "4d", 0.75, 0.75, 0.75], ["Sn", "4b", 0.5, 0.5, 0.5]], "relaxed_in": "r²SCAN", "before_relaxation": {"source": "a calculated one from the Open Quantum Materials Database", "space_group": "F-43m", "cell": {"a": 6.45}, "sites": [["Sc", "4a", 0, 0, 0], ["Rh", "4c", 0.25, 0.25, 0.25], ["Cu", "4d", 0.75, 0.75, 0.75], ["Sn", "4b", 0.5, 0.5, 0.5]]}}, "notes_on_the_results": {"notes": ["No lower state came from starting with parallel or opposed spins."]}, "run_times": {"relaxation_and_ground_state": ["The learned potential PET-MAD, first guess at the structure, which DFT may not use (4 atoms): 15 s on 4 vCPUs (AMD EPYC).", "r²SCAN single point, 7 runs: from 4 s (4 atoms, 8×8×8 k-mesh, light settings) to 13 s (8 atoms, 256 k-points, spin-polarised, light settings) on 4 vCPUs (AMD EPYC), summing to 57 s.", "r²SCAN relaxation, 2 runs (4 atoms, 4 steps): 6 s (8×8×8 k-mesh) and 30 s (15×15×15 k-mesh) on 4 vCPUs.", "r²SCAN single point with band energies (4 atoms, 9×9×9 k-mesh, bands at 132 k-points): 7 s on 4 vCPUs (AMD EPYC).", "r²SCAN single point with density of states (4 atoms, 13×13×13 k-mesh): 7 s on 4 vCPUs (AMD EPYC).", "r²SCAN+SOC single point with density of states (4 atoms, 13×13×13 k-mesh): 11 s on 16 vCPUs (AMD EPYC).", "Together these used 11 vCPU-minutes."]}}